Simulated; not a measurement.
{"formula": "KV2O4(SeO3)", "space_group": "Pnma", "property": "electric field gradients and quadrupole couplings", "method": {"name": "r²SCAN+U (U = 1 eV on V)", "program": "dft", "known_error": "In our tests on 74 crystals, none a known magnet or with a U, 83 quadrupole couplings lay typically 10% from the measured ones, but small ones can be far off, and in four salts with nearly degenerate d orbitals Fe's Mössbauer splittings were mostly 1.6 to 3 times too large."}, "notes": ["The gradients are for atoms at rest. Vzz is the tensor's principal value of largest size. A coupling is the size of eQVzz/h, for the isotope's tabulated quadrupole moment Q (Stone, IAEA, INDC(NDS)-0833, 2021). A site's number counts its element's sites in the structure's order.", "The gradients are those of the magnetic state, whose order, uneven filling of the orbitals or slight distortion can give a site a gradient or an asymmetry that the structure's symmetry forbids. Where it makes a site's atoms differ, the largest is given. An NQR line leaves out the hyperfine field of that order, which would split it.", "The remaining notes are on the crystal's structure and ground state.", "r²SCAN+U can choose the wrong magnetic order, or give one to a crystal that really has none.", "A U can give moments to a compound with one d electron that really has none, as it does the metal SrVO₃, and VO₂, whose ions really pair."], "caution": "Some of these results are doubtful; see the notes after them.", "values": {"sites": {"K": {"Vzz_1e21_V_per_m2": -1.67, "asymmetry": 0.65, "isotope": "39K", "quadrupole_coupling_size_MHz": 2.44, "highest_NQR_line_MHz": 1.3}, "V1": {"Vzz_1e21_V_per_m2": 3.22, "asymmetry": 0.13, "Vzz_axis": "towards a neighbouring O", "isotope": "51V", "quadrupole_coupling_size_MHz": 4.05, "highest_NQR_line_MHz": 0.865}, "V2": {"Vzz_1e21_V_per_m2": 4.68, "asymmetry": 0.54, "Vzz_axis": "towards a neighbouring O", "isotope": "51V", "quadrupole_coupling_size_MHz": 5.88, "highest_NQR_line_MHz": 1.22}, "Se": {"Vzz_1e21_V_per_m2": -35.0, "asymmetry": 0.31}, "O1": {"Vzz_1e21_V_per_m2": -2.2, "asymmetry": 0.07, "isotope": "17O", "quadrupole_coupling_size_MHz": 1.36, "highest_NQR_line_MHz": 0.409}, "O2": {"Vzz_1e21_V_per_m2": 2.8, "asymmetry": 1.0, "isotope": "17O", "quadrupole_coupling_size_MHz": 1.73, "highest_NQR_line_MHz": 0.458}, "O3": {"Vzz_1e21_V_per_m2": 12.9, "asymmetry": 0.13, "isotope": "17O", "quadrupole_coupling_size_MHz": 7.97, "highest_NQR_line_MHz": 2.38}, "O4": {"Vzz_1e21_V_per_m2": 14.0, "asymmetry": 0.26, "isotope": "17O", "quadrupole_coupling_size_MHz": 8.66, "highest_NQR_line_MHz": 2.56}, "O5": {"Vzz_1e21_V_per_m2": -3.89, "asymmetry": 0.99, "isotope": "17O", "quadrupole_coupling_size_MHz": 2.41, "highest_NQR_line_MHz": 0.639}}}, "structure": {"cell": {"a": 18.069, "b": 5.431, "c": 6.981}, "sites": [["K", "4c", 0.0327, 0.25, 0.2457], ["V", "4c", 0.1169, 0.25, 0.7322], ["V", "4c", 0.3109, 0.25, 0.9487], ["Se", "4c", 0.351, 0.25, 0.4801], ["O", "4c", 0.0358, 0.25, 0.6353], ["O", "4c", 0.2218, 0.25, 0.8967], ["O", "4c", 0.3658, 0.25, 0.7281], ["O", "8d", 0.0918, 0.5119, 0.931], ["O", "8d", 0.1667, 0.0033, 0.5757]], "relaxed_in": "r²SCAN+U (U = 1 eV on V)", "starting_structure": "a calculated one from the Materials Project"}, "ground_state": {"method": "r²SCAN+U", "program": "dft", "energy_above_hull_meV_per_atom": 0, "magnetic_order": "antiferromagnetic"}, "notes_on_the_results": {"notes": ["By Löwdin's projections, V1's d orbitals hold 3.22 electrons, and dxy + dx²−y² − (dxz + dyz)/2 − dz² is +0.29, with z along the axis of Vzz; V2's d orbitals hold 3.26 electrons, and dxy + dx²−y² − (dxz + dyz)/2 − dz² is +0.17, with z along the axis of Vzz. These counts move charge from anions to cations, so they compare only between sites with like neighbours, and to about 0.03 electron. A positive imbalance makes Vzz more positive, but uneven p orbitals, which aren't counted, often outweigh it.", "Where the asymmetry is near 1, Vzz's sign and axis say little.", "The remaining notes are on the crystal's structure and ground state.", "The electrons with a U may settle in several states, and this is the lowest that a search found in this cell."]}, "run_times": {"this_property": ["r²SCAN+U single point with electric field gradients (88 atoms, 30 k-points, spin-polarised): 2.9 min on 16 vCPUs (AMD EPYC).", "r²SCAN+U single point (88 atoms, 30 k-points, spin-polarised): 4.2 min on 16 vCPUs (AMD EPYC).", "Together these used 1.9 vCPU-hours."]}}